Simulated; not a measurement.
{"formula": "Ni3Pt2Al4", "space_group": "C2/m", "property": "plasma frequency and Fermi velocity", "method": {"name": "r²SCAN", "program": "The DFT code and BoltzTraP2 26.3.1", "known_error": "In our tests on 28 metals, its plasma frequencies missed the measured ones by 13% in the median and were mostly too high, most of all in the magnets Fe and FeSn, at 1.7 and 2.6 times the measured."}, "notes": ["BoltzTraP2 interpolated the bands from 1352 irreducible k-points. The sums over the Fermi surface are at 300 K, without spin–orbit coupling. The plasma frequency is Drude's, unscreened. All electrons are taken to have one mean free path λ, which isn't calculated. Correlations that make electrons heavier are left out."], "structure": {"cell": {"a": 7.773, "b": 3.87, "c": 7.83, "beta": 100.87}, "sites": [["Ni", "2a", 0, 0, 0], ["Ni", "4i", 0.3429, 0, 0.4331], ["Pt", "4i", 0.3246, 0, 0.7837], ["Al", "4i", 0.0201, 0, 0.3419], ["Al", "4i", 0.3413, 0, 0.1125]], "relaxed_in": "r²SCAN", "starting_structure": "a calculated one from the Alexandria database"}, "values": {"plasma_frequency_eV": 5.36, "rms_fermi_velocity_1e5_m_per_s": 6.78, "resistivity_times_mean_free_path_1e-16_ohm_m2": 12.2, "lowest_plasma_frequency_eV": 4.54, "highest_plasma_frequency_eV": 6.55, "resistivity_times_mean_free_path_along_best_axis_1e-16_ohm_m2": 8.63, "resistivity_times_mean_free_path_along_worst_axis_1e-16_ohm_m2": 15.7}, "ground_state": {"method": "r²SCAN", "program": "dft", "energy_above_hull_meV_per_atom": 69, "magnetic_order": "none"}, "notes_on_the_results": {"notes": ["The plasma frequency is 6.55 eV at 15° from a, 4.75 along b and 4.54 at 15° from the normal to the ab plane, with a root mean square of 5.36. On their own k-mesh, these sums have 0.31 states per eV and atom at the Fermi level.", "The resistivity times λ is 8.63 × 10⁻¹⁶ Ω m² at 17° from a, 15.2 along b and 15.7 at 17° from the normal to the ab plane, with a harmonic mean of 12.2."]}, "run_times": {"this_property": ["r²SCAN single point with band energies, 5 runs (9 atoms, 384 k-points): from 9 s (bands at 181 k-points) to 26 s (bands at 1,352 k-points) on 16 vCPUs (Intel Xeon), summing to 79 s.", "BoltzTraP2, band interpolation and Boltzmann transport, 3 runs (9 atoms, 6 bands): from 14 s (181 irreducible k-points) to 22 s (1,352 irreducible k-points) on 4 vCPUs (AMD EPYC), summing to 52 s.", "Together these used 25 vCPU-minutes."]}}